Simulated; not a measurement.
{"formula": "Rh3BSb", "space_group": "P-1", "property": "orbital make-up of the electronic states", "method": {"name": "r²SCAN, with Löwdin's projections of the states", "program": "our DFT code", "known_error": "In our tests on 61 crystals, our DFT code and VASP agreed within 0.05 eV on a centre and 1 point on a share nine times in ten, but another choice of orbitals often changes a share by 10 to 60% of itself, and typically moves a centre by 0.1 eV, or by 0.3 for an early metal's d and 0.7 for a metal's p."}, "notes": ["Our DFT code projects the states on free atoms' orbitals, made orthogonal by Löwdin's method, and our own script averages over energy, so counts and shares are approximate.", "A shell's centre is the mean energy of the middle 80% of its filled states, over all its element's atoms, and its marks are the means around their 10% and 90% points. Its count includes its share of the bonds, so a formally empty shell has one too.", "Energies are from the Fermi level, and states are counted down to −12 eV, or −17 for B 2p, Sb 5s and Sb 5p. A shell may have gaps between its marks, so its centre is a mean and needn't be a level. Weight in a distant band can pull a mark far out, and the centre too.", "Densities of states are of both spins, and are converged to about 5%, except beside narrow peaks and in dips. Those at the Fermi level are averaged over about 0.1 eV, so beside a steep edge they take in its tail.", "The rest of the states lies in shells that aren't named, such as most elements' outer s, or in no orbital, as between the atoms. Most metals' empty p shells aren't projected on, so their neighbours' counts and shares take in part of that weight.", "These states are calculated without spin–orbit coupling, which would split Sb 5p."], "values": {"filled_shells": {"Rh 4d": {"electrons_per_atom": 8.3, "centre_eV": -2.87, "lower_mark_eV": -5.7, "upper_mark_eV": -0.9}, "B 2p": {"electrons_per_atom": 2.4, "centre_eV": -5.12, "lower_mark_eV": null, "upper_mark_eV": -2.0}, "Sb 5s": {"electrons_per_atom": 1.5, "centre_eV": -10.5, "lower_mark_eV": -11.6, "upper_mark_eV": -5.1}, "Sb 5p": {"electrons_per_atom": 3.1, "centre_eV": -4.66, "lower_mark_eV": -6.4, "upper_mark_eV": -1.9}}, "states_at_the_fermi_level_per_eV_per_atom": 0.32, "mean_states_per_eV_per_atom_in_ranges_from_the_fermi_level": {"−1.5 to 0 eV": 0.9, "−0.3 to 0 eV": 0.46, "0 to 0.3 eV": 0.31, "0 to 1.5 eV": 0.38}, "shares_at_the_fermi_level_percent": {"Rh 4d": 78, "Sb 5p": 10, "B 2p": 4, "Sb 5s": 2, "the rest": 5}, "states_at_the_fermi_level_per_eV_per_atom_of_its_element": {"Rh 4d": 0.41, "B 2p": 0.058, "Sb 5s": 0.037, "Sb 5p": 0.16}}, "structure": {"cell": {"a": 3.916, "b": 4.027, "c": 9.15, "alpha": 102.32, "beta": 95.94, "gamma": 90.45}, "sites": [["Rh", "2i", 0.1592, 0.4504, 0.1403], ["Rh", "2i", 0.2224, 0.0789, 0.3883], ["Rh", "2i", 0.3388, 0.0429, 0.8555], ["B", "2i", 0.1515, 0.8883, 0.0523], ["Sb", "2i", 0.2839, 0.4509, 0.6535]], "relaxed_in": "r²SCAN", "starting_structure": "a calculated one from the Alexandria database"}, "ground_state": {"method": "r²SCAN", "program": "our DFT code", "energy_above_hull_meV_per_atom": 4, "magnetic_order": "none"}, "notes_on_the_results": {"notes": ["Part of B 2p lies far down, among the s bands, which pull its lower mark down to −8.4 eV, so that isn't given as a value.", "Within 1.5 eV of the Fermi level the density of states, per eV and atom and averaged over about 0.1 eV, is highest (1.47) at −1.40 eV. Within 1.5 eV of the Fermi level it is lowest (0.30) at +0.95 eV."]}, "run_times": {"this_property": ["Our DFT code, r²SCAN single point with density of states (10 atoms, 324 k-points, 2,312-point k-mesh for the density of states): 72 s on 16 vCPUs (AMD EPYC)."]}}